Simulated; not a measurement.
{"material": "amorphous Co₆₉P₂₀Mo₆B₅", "nominal_atomic_percent": {"B": 5.0, "Co": 69.0, "Mo": 6.0, "P": 20.0}, "how_its_cells_were_made": "The learned potential PET-OMat-S 1.0 cooled 4 melts of about 100 atoms (starting temperature 2400 to 2700 K) at 66 to 75 K/ps, with its pressure corrected to DFT's, to 45% of their starting temperature, and then to 300 K in a few ps. VASP, in r²SCAN at one k-point, with collinear spin from a ferromagnetic start, then relaxed each glass's atoms and volume at 0 K. So fast a quench leaves more disorder than a real glass has, and the composition may really crystallise or unmix.", "cell": "Number 2 of 4. One cell's values scatter about the glass's.", "atoms_in_the_cell": {"B": 5, "Co": 69, "Mo": 6, "P": 20}, "structure": {"method": "A learned potential's quench, relaxed in r²SCAN by VASP.", "cubic_cell_side_angstrom": 10.301, "positions_angstrom": {"B": [[6.21, 6.48, 0.74], [5.04, 5.11, 10.2], [2.7, 7.25, 5.14], [4.13, 7.19, 7.98], [2.55, 9.16, 2.31]], "Co": [[2.58, 3.06, 5.47], [5.52, 5.06, 2.02], [2.18, 5.26, 4.54], [6.71, 5.44, 6.69], [2.91, 9.5, 4.35], [9.02, 3.18, 1.17], [6.36, 10.05, 3.92], [9.01, 6.85, 3.35], [8.81, 0.5, 4.48], [9.69, 8.51, 6.02], [6.74, 3.3, 7.88], [7.21, 5.05, 4.01], [1.13, 9.54, 7.41], [7.56, 10.23, 10.24], [5.7, 7.8, 6.81], [6.5, 0.56, 8.08], [9.77, 9.19, 0.35], [3.64, 5.45, 8.8], [3.96, 0.77, 2.28], [3.95, 6.09, 6.3], [9.83, 4.7, 4.27], [4.62, 8.1, 4.68], [1.31, 3.0, 1.25], [5.76, 2.33, 3.8], [2.62, 0.88, 9.02], [9.43, 6.07, 6.21], [1.88, 1.23, 3.78], [8.25, 2.84, 4.13], [7.17, 1.42, 5.91], [8.79, 3.56, 6.53], [7.98, 7.33, 7.66], [7.48, 1.37, 2.24], [7.45, 9.44, 6.23], [7.94, 7.51, 10.18], [1.57, 5.69, 9.97], [2.47, 7.7, 8.92], [3.21, 8.51, 6.65], [9.33, 5.46, 10.17], [0.2, 4.85, 8.07], [5.06, 10.12, 6.01], [5.86, 6.61, 8.98], [4.74, 3.12, 9.12], [8.89, 9.5, 8.36], [2.57, 7.36, 3.15], [3.45, 9.36, 0.38], [7.9, 8.95, 1.96], [6.93, 4.54, 10.12], [2.72, 0.74, 6.35], [4.51, 8.73, 2.51], [0.64, 7.04, 4.55], [1.5, 7.92, 0.95], [1.48, 6.73, 6.78], [7.92, 5.65, 1.69], [4.67, 4.36, 4.58], [10.05, 1.75, 2.86], [0.14, 2.33, 5.14], [1.15, 2.3, 7.36], [3.35, 3.11, 3.0], [9.55, 0.77, 6.72], [7.14, 2.2, 10.06], [6.38, 7.28, 2.91], [4.85, 2.41, 6.27], [5.32, 2.71, 1.32], [3.39, 4.34, 0.8], [5.03, 0.79, 10.13], [4.56, 9.18, 8.57], [5.78, 8.49, 0.44], [7.59, 7.2, 5.3], [2.21, 3.4, 9.08]], "Mo": [[0.31, 9.16, 3.11], [10.28, 7.32, 8.71], [0.93, 5.63, 2.14], [3.85, 6.89, 0.76], [1.48, 0.48, 1.3], [10.23, 1.36, 9.42]], "P": [[3.65, 4.03, 7.15], [9.23, 0.75, 1.2], [1.33, 9.44, 9.56], [8.24, 5.17, 8.28], [9.67, 7.21, 1.24], [3.23, 2.1, 0.58], [8.3, 1.84, 8.11], [0.18, 3.72, 9.9], [3.97, 1.32, 4.52], [6.72, 8.77, 8.68], [5.65, 6.27, 4.89], [7.16, 3.58, 2.27], [3.49, 5.41, 2.75], [0.77, 10.28, 5.27], [4.4, 1.04, 7.88], [0.79, 4.33, 6.1], [8.2, 8.79, 4.08], [1.15, 3.42, 3.38], [6.65, 3.53, 5.59], [5.94, 10.24, 1.71]]}}, "density": {"method": "The volume that VASP's r²SCAN gave after the learned potential's quench.", "known_error": "Against 31 measured amorphous metals it was 3% high on average, and its root-mean-square error in a change was 9%.", "g_per_cm3": 8.08}}